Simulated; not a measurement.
{"formula": "CaTaO2N", "space_group": "Pmc2_1", "property": "relaxed structure and ground state", "method": {"name": "optB86b-vdW", "program": "VASP 6.6.1", "in_general": "The crystal is relaxed with density functional theory in VASP, a plane-wave PAW code, using optB86b-vdW, a nonlocal van der Waals functional, with spin. DFT starts from a learned potential's guess (PET-MAD or PET-OMat) where that lies near the starting structure, and from the starting structure too where the guess goes far. A few collinear magnetic orders are tried wherever a moment survives, and the relaxation keeps the starting symmetry unless such an order lowers it. All this is at 0 K, for perfectly ordered crystals, without zero-point energy, spin–orbit coupling or a Hubbard U. VASP gives the energies, forces and stresses, and our own optimiser moves the atoms and the cell, with the stress corrected for the finite cutoff.", "caveats": ["The real crystal has O and N mixed. This is an ordered model of it."]}, "structure": {"cell": {"a": 7.795, "b": 5.553, "c": 5.672}, "sites": [["Ca", "2a", 0, 0.2351, 0], ["Ca", "2b", 0.5, 0.2588, 0.0882], ["Ta", "4c", 0.2544, 0.264, 0.5494], ["O", "2a", 0, 0.3332, 0.555], ["O", "2b", 0.5, 0.1492, 0.506], ["O", "4c", 0.2011, 0.0402, 0.2392], ["N", "4c", 0.2975, 0.4628, 0.8222]], "relaxed_in": "optB86b-vdW", "starting_structure": "a calculated one from the Materials Project", "before_relaxation": {"space_group": "Pmc2_1", "cell": {"a": 7.858, "b": 5.597, "c": 5.715}, "sites": [["Ca", "2a", 0, 0.2321, 0], ["Ca", "2b", 0.5, 0.2577, 0.0868], ["Ta", "4c", 0.2541, 0.2654, 0.5494], ["O", "2a", 0, 0.332, 0.5555], ["O", "2b", 0.5, 0.1533, 0.5084], ["O", "4c", 0.202, 0.0376, 0.2414], ["N", "4c", 0.296, 0.4643, 0.8212]]}}, "values": {"volume_Å3_per_atom": 12.28, "density_g_per_cm3": 7.22, "formation_energy_eV_per_atom": -2.613, "band_gap_eV": 1.65, "least_direct_gap_eV": 1.69, "magnetic_order": "none"}, "notes_on_the_results": {"notes": ["Relaxed CaTaO₂N: space group Pmc2_1, 20 atoms in the primitive cell, 12.28 Å³ per atom, 7.22 g/cm³", "Neighbours: Ca1 has 6 O at 2.34 to 2.64 Å and 2 N at 2.83 Å [2 more O at 3.17 to 3.19 Å]. Ca2 has 4 O (1 at 2.31, 1 at 2.45 and 2 at 2.76 Å) and 4 N (2 at 2.46 and 2 at 2.58 Å). Ta has 2 N at 1.93 and 2.02 Å and 4 O at 2.02 to 2.19 Å [TaN₂O₄ octahedron, angles 84 to 96°]. O1 and O2 have 2 Ta at 2.02 to 2.03 Å (141 to 158° apart) and 2 Ca at 2.31 to 2.58 Å. O3 has 2 Ta at 2.05 and 2.19 Å and 3 Ca (1 at 2.34, 1 at 2.64 and 1 at 2.76 Å). N has 2 Ta at 1.93 and 2.02 Å (156° apart) and 3 Ca (1 at 2.46, 1 at 2.58 and 1 at 2.83 Å). The shortest Ca–Ta distance is 3.24 Å, Ta–Ta 3.83 Å and Ca–Ca 3.86 Å.", "Formation energy: −2.613 eV per atom, from fcc Ca (space group Fm-3m), bcc Ta (space group Im-3m), O₂ molecules and N₂ molecules.", "Magnetism: no moments survive from a start with parallel spins.", "Band gap (optB86b-vdW): 1.65 eV, indirect, from the zone-boundary point k = (0.5, 0, 0) to Γ. The least direct gap is 1.69 eV, at Γ. Here k is in the reciprocal axes of the conventional cell."]}, "run_times": {"this_calculation": ["The learned potential PET-MAD, first guess at the structure, which DFT may not use (20 atoms): 10 s on 4 vCPUs (AMD EPYC).", "VASP, optB86b-vdW single point, 2 runs (20 atoms): 1.7 min (24 k-points, spin-polarised, light settings) and 3.3 min (90 k-points) on 32 vCPUs.", "The learned potential PET-OMat, finite-difference Hessian to precondition DFT's relaxation (20 atoms): 9 s on 4 vCPUs (AMD EPYC).", "VASP, optB86b-vdW relaxation (20 atoms, 24 k-points, 3 steps): 3.6 min on 32 vCPUs (AMD EPYC).", "VASP, optB86b-vdW single point with band energies (20 atoms, 36 k-points, bands at 110 k-points): 11 min on 32 vCPUs (Intel Xeon).", "Together these used 10 vCPU-hours."]}}